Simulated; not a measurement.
{"formula": "Y5S7", "space_group": "C2/m", "property": "electric field gradients and quadrupole couplings", "method": {"name": "r²SCAN", "program": "dft", "known_error": "In our tests on 74 crystals, 83 quadrupole couplings of various elements lay typically 10% from the measured ones, and within 25% four times in five, though small ones can be far off."}, "notes": ["The gradients are for atoms at rest. Vzz is the tensor's principal value of largest size. A coupling is the size of eQVzz/h, for the isotope's tabulated quadrupole moment Q (Stone, IAEA, INDC(NDS)-0833, 2021). A site's number counts its element's sites in the structure's order."], "caution": "Some of these results are doubtful; see the notes after them.", "structure": {"cell": {"a": 12.854, "b": 3.81, "c": 11.604, "beta": 104.65}, "sites": [["Y", "2a", 0, 0, 0], ["Y", "4i", 0.1118, 0, 0.4214], ["Y", "4i", 0.3004, 0, 0.1876], ["S", "2d", 0, 0.5, 0.5], ["S", "4i", 0.0417, 0, 0.7852], ["S", "4i", 0.2593, 0, 0.6469], ["S", "4i", 0.3412, 0, 0.9484]], "relaxed_in": "r²SCAN", "starting_structure": "a calculated one from the Materials Project"}, "values": {"sites": {"Y1": {"Vzz_1e21_V_per_m2": -3.8, "asymmetry": 0.02}, "Y2": {"Vzz_1e21_V_per_m2": 1.44, "asymmetry": 0.49}, "Y3": {"Vzz_1e21_V_per_m2": 5.54, "asymmetry": 0.84}, "S1": {"Vzz_1e21_V_per_m2": -1.08, "asymmetry": 0.55, "Vzz_axis": "at 79° to its shortest bond (to Y)", "isotope": "33S", "quadrupole_coupling_size_MHz": 1.82, "highest_NQR_line_MHz": 0.954}, "S2": {"Vzz_1e21_V_per_m2": 1.87, "asymmetry": 0.99, "isotope": "33S", "quadrupole_coupling_size_MHz": 3.13, "highest_NQR_line_MHz": 1.8}, "S3": {"Vzz_1e21_V_per_m2": -2.41, "asymmetry": 0.1, "Vzz_axis": "at 64° to its shortest bond (to Y)", "isotope": "33S", "quadrupole_coupling_size_MHz": 4.04, "highest_NQR_line_MHz": 2.02}, "S4": {"Vzz_1e21_V_per_m2": -1.53, "asymmetry": 0.01, "Vzz_axis": "towards a neighbouring Y", "isotope": "33S", "quadrupole_coupling_size_MHz": 2.57, "highest_NQR_line_MHz": 1.28}}}, "ground_state": {"method": "r²SCAN", "program": "dft", "energy_above_hull_meV_per_atom": 1, "magnetic_order": "none"}, "notes_on_the_results": {"notes": ["By Löwdin's projections, S2's p orbital along the axis of Vzz holds 1.59 electrons, and the two across it 1.62 each on average; S3's p orbital along the axis of Vzz holds 1.65 electrons, and the two across it 1.60 each on average; S4's p orbital along the axis of Vzz holds 1.64 electrons, and the two across it 1.59 each on average. These counts move charge from anions to cations, so they compare only between sites with like neighbours, and to about 0.03 electron. So small an imbalance says little about the gradient.", "At Y1, Y2 and Y3, a coarser mesh of k-points may change the gradient by up to a quarter, or by 0.04 × 10²¹ V/m² where it is small.", "Where the asymmetry is near 1, Vzz's sign and axis say little."]}, "run_times": {"this_property": ["r²SCAN single point with electric field gradients, 2 runs (12 atoms): 5 s (400 k-points) and 8 s (750 k-points) on 16 vCPUs (AMD EPYC).", "r²SCAN single point (12 atoms, 400 k-points): 9 s on 16 vCPUs (AMD EPYC).", "Together these used 5.9 vCPU-minutes."]}}